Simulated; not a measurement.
{"step": "CH3C* → CH3* + C*", "face": "tetragonal MoSi₂(110)", "about": "Part of a network of reactions for the thermal atomic layer deposition of MoSi2 on itself. The slab was cut from the crystal at rev-vdW-DF2's lattice (a = 3.215, c = 7.867 Å), and is 6.8 Å thick, with its lowest 50% of atoms held and Mo and Si outermost. In rev-vdW-DF2 its surface energy is 8% above that of the lowest face that was tried, (112), at chemical potentials midway between those of the film's equilibria with its two neighbouring solids. In rev-vdW-DF2's tests of this slab with Cl, CO and an adatom, a finer k-mesh than the energies' moved an energy of adsorption by up to 0.005 eV (0.2%), a wider cell (where the site was the same) by 0.007 eV (0.3%), and more held layers by 0.04 eV (2.1%), where the percentages are of those energies' mean size. The film is taken to be this form of the crystal, though it may grow in another, or be amorphous.", "method": "Plane-wave PAW DFT in our DFT code. rev-vdW-DF2 made the structures and vibrations, from starts that learned potentials proposed, and r²SCAN+rVV10, optB88-vdW and RPBE are single points on those structures. optB88-vdW is close kin to rev-vdW-DF2, so their agreement shows little, and RPBE has no dispersion, so it binds large fragments too weakly. A star marks what is adsorbed. Each fragment is alone in its cell on a clean face, where a film that grows is crowded and rough. Energies are electronic, with no zero-point energy unless they say so. The slab is Mo28Si56, with its lowest 42 atoms held, in a cell of 1.25 nm² by 22.5 Å, with a dipole correction. Its k-mesh is 2×2 shifted for structures and 3×3 for energies, which are extrapolated from a Gaussian smearing of 0.2 eV. Each energy had a search for lower electronic states. rev-vdW-DF2's also tested for a magnet, and the other methods have spin only where it found one. Wavenumbers are with the slab held still, so by the reduced mass the stretch of a bond to one of its atoms is too low, by up to about half where that atom is much the lighter. Reactants and products are each at their lowest found, and apart, from runs that aren't among those timed here. Atoms count as bonded within 1.22 times the sum of their covalent radii plus 0.1 Å, and hollows of different stacking aren't told apart.", "search": "The learned potential PET-MAD began 18 scans and 40 guesses with the bonds half made, and refined the lowest, which it also tried at 24 other places. Another learned potential climbed from 32 copies of the lowest tops. DFT tried 2 of the lowest paths, and a lower one may exist. Moves between sites and conformers are taken to be faster than the step. One calculator jumped between all these structures, which is the likely cause of any warning on its trajectory's energy.", "known_errors": ["Against 15 barriers of small molecules on Ru, Rh, Ir and NiAl, derived from measurements (three are those of functionals that match molecular beams, one of them RPBE), the mean absolute error was 0.41 eV (46% of the mean size) in rev-vdW-DF2, 0.50 (55%) in r²SCAN+rVV10, 0.35 (39%) in optB88-vdW and 0.16 (18%) in RPBE. On average rev-vdW-DF2 put the 7 from the gas 0.56 eV (77%) too low, the 5 splittings on the surface 0.29 eV (31%) too low and the 3 recombinations 0.28 eV (22%) too high. In rev-vdW-DF2, 29 differences between them of over 0.2 eV (0.87 on average) were 58% off, and 86% had the right sign. So rev-vdW-DF2 missed our pass mark (0.2 eV and 25%, with differences under 50% off and 85% right in sign). RPBE met it. Trends between faces are barely tested. No measured case had a halogen, a precursor or a large ligand, or was on Mo or a silicide.", "A random 162 steps were searched again on PET-MAD alone, about three times as hard and from another seed. In rev-vdW-DF2 its top was over 0.1 eV lower (about 14% of a typical barrier) in 24, and that much higher in 11. Only 10 of the lower ones were converged saddles that lead to the products, and those were at most 0.5 eV lower.", "As a test of the program alone, VASP made r²SCAN+rVV10 single points on the same structures for 1099 steps of smaller fragments without spin. Its barriers differed from our DFT code's by a mean 0.004 eV (0.6% of their mean size), and by at most 0.03."], "outcome": "The top is a saddle that was converged on DFT's forces, with a negative curvature along its mode. DFT relaxations from its two sides gave the structures before and after it. Those could stop at 0.05 eV/Å, so either may be a shelf and no true minimum.", "top_above_the_reactants_eV": {"rev-vdW-DF2": 1.83, "r²SCAN+rVV10": 1.91, "optB88-vdW": 1.84, "RPBE": 2.03, "range": "0.20 eV, 11% of their mean size (0.08 eV without RPBE)"}, "reaction_energy_eV": {"rev-vdW-DF2": 0.87, "r²SCAN+rVV10": 0.83, "optB88-vdW": 0.86, "RPBE": 1.07, "range": "0.24 eV, 26% of their mean size (0.04 eV without RPBE)", "signs": "agree"}, "rates": {"about": "By transition-state theory, at kT/h over the highest in free energy of the top and the two sides, with no tunnelling, diffusion or count of equivalent paths. Where two fragments meet, a constant is per site, and is to be multiplied by both coverages. The adsorbate's atoms vibrate harmonically on a rigid slab, with imaginary modes and those under 50 cm⁻¹ raised to that, which understates the entropy of what is loosely bound.", "°C": [200, 300, 400], "forward": {"rev-vdW-DF2_zero_point_change_to_the_top_eV": -0.1, "rev-vdW-DF2_prefactor_over_the_top_at_300_°C_per_s": "2.7e+12", "log10_rate_constant_per_s": {"rev-vdW-DF2": [-6.1, -2.8, -0.5], "r²SCAN+rVV10": [-6.9, -3.5, -1.1], "optB88-vdW": [-6.2, -2.9, -0.5], "RPBE": [-8.2, -4.5, -2.0], "range": [2.1, 1.7, 1.5], "range_without_RPBE": [0.8, 0.7, 0.6]}}, "backward": {"rev-vdW-DF2_zero_point_change_to_the_top_eV": -0.02, "rev-vdW-DF2_prefactor_over_the_top_at_300_°C_per_s": "1.8e+13", "log10_rate_constant_per_s": {"rev-vdW-DF2": [3.2, 5.0, 6.3], "r²SCAN+rVV10": [1.9, 4.0, 5.4], "optB88-vdW": [3.0, 4.9, 6.2], "RPBE": [3.3, 5.1, 6.3], "range": [1.4, 1.1, 0.9], "range_without_RPBE": [1.3, 1.0, 0.9]}}}, "in_rev-vdW-DF2": {"apart": {"CH3C*": "C to 2 Mo and 2 Si", "CH3*": "C to 1 Mo and 1 Si; H to 1 Mo", "C*": "C to 2 Mo and 2 Si"}, "along_the_path": {"before": {"eV_against_the_top_on_the_structures_mesh": -1.77, "parting_C1–C2_Å": 1.52, "bonded": "C to 2 Mo and 2 Si"}, "top": {"eV_against_the_top_on_the_structures_mesh": 0.0, "parting_C1–C2_Å": 2.24, "bonded": "C to 2 Mo and 2 Si; C to 1 Mo"}, "after": {"eV_against_the_top_on_the_structures_mesh": -0.65, "parting_C1–C2_Å": 3.19, "bonded": "C to 2 Mo and 2 Si; C to 1 Mo"}}, "at_the_top": {"bonds_to_the_slab_Å": {"C1–Si(s)": [1.8, 1.8], "C1–Mo(s)": [2.32, 2.35], "C2–Mo(s)": [2.4]}, "own_bonds_Å": {"C2–H3": 1.09, "C2–H4": 1.11, "C2–H5": 1.09}, "bader_charge_e": -2.07, "bader_charges_e": {"C1": -1.91, "C2": -0.23, "H3": 0.03, "H4": 0.02, "H5": 0.02}, "work_function_eV": {"clean": 4.45, "with_it": 4.51}, "d_band_centre_of_the_bonded_atoms_when_clean_eV": -0.11, "largest_move_of_a_slab_atom_Å": 0.29, "wavenumbers_cm-1": "554i 121 175 237 291 417 589 714 843 1067 1348 1386 2884 3040 3102", "structure_Å": "C1 0.00 0.00 0.80; C2 1.56 0.58 2.31; H3 1.45 -0.41 2.76; H4 2.60 0.93 2.40; H5 0.88 1.31 2.75; Si(s) -0.53 1.51 -0.02; Si(s) 0.45 -1.53 -0.02; Mo(s) -2.06 -0.73 -0.07; Mo(s) 2.03 0.74 -0.04"}}, "run_times": ["a search for a fragment's poses with the learned potential PET-MAD (89 atoms): 132 s on 16 vCPUs (Intel Xeon).", "a search for a step's saddles with the learned potential PET-MAD (89 atoms): 1,103 s on 16 vCPUs (AMD EPYC).", "rev-vdW-DF2 search for a saddle and its ends in our DFT code, with the learned potential PET-MAD choosing the steps (89 atoms): 877 s on 16 vCPUs (Intel Xeon).", "rev-vdW-DF2 relaxation of a slab in our DFT code (84 atoms): 23 s on 16 vCPUs (AMD EPYC).", "rev-vdW-DF2 single point on a slab in our DFT code, with a search for lower electronic states, 3 runs (84 to 89 atoms): 35 to 324 s each on 16 vCPUs (AMD EPYC, Intel Xeon).", "r²SCAN+rVV10 single point on a slab in our DFT code, with a search for lower electronic states, 2 runs (84 to 89 atoms): 251 to 280 s each on 16 vCPUs (Intel Xeon).", "optB88-vdW single point on a slab in our DFT code, with a search for lower electronic states, 2 runs (84 to 89 atoms): 62 to 63 s each on 16 vCPUs (Intel Xeon).", "RPBE single point on a slab in our DFT code, with a search for lower electronic states, 2 runs (84 to 89 atoms): 46 to 101 s each on 16 vCPUs (AMD EPYC, Intel Xeon).", "searches for saddles and their ends with a learned potential, and not DFT (89 atoms): 34 s on one shared H100.", "rev-vdW-DF2 force constants of an adsorbate by finite differences in our DFT code (89 atoms): 731 s on 16 vCPUs (Intel Xeon)."]}